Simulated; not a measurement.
{"formula": "Sc2Se", "space_group": "Cmcm", "property": "electron–phonon coupling and superconductivity", "method": {"name": "Harmonic phonons and their coupling to the electrons by linear response in r²SCAN, without spin–orbit coupling, and then the isotropic Eliashberg equations, with an assumed μ* of 0.13, the conventional value (arXiv:cond-mat/9604124), which we take at the phonons' root mean square energy", "program": "dft", "known_error": "In our tests on 39 superconductors it gave 0.3 to 5.5 times the measured transition temperature, and typically 1.3 times, on 20 its λ was typically 1.5 times the value inferred from experiment, and a few metals that hardly superconduct, or don't, got transitions of up to 12 K."}, "notes": ["The mesh of phonons stands for a supercell 11 Å wide. The electrons' smearing of 0.4 eV, with which the phonons were calculated, can hide a weak charge-density wave. For the sums over the Fermi surface, the phonons and their coupling were interpolated onto a much denser mesh.", "A transition temperature of zero means that none was found down to 0.1 K."], "caution": "Some of these results are doubtful; see the notes after them.", "values": {"electron_phonon_coupling_lambda": 0.29, "lambda_by_the_element_that_moves": {"Sc": 0.19, "Se": 0.09}, "three_lowest_branches_share_of_lambda_percent": 19, "most_strongly_coupled_share_of_the_zone_that_gives_half_of_lambda_percent": 41, "superconducting_temperature_K": 0.0, "superconducting_temperature_at_other_mu_star_K": {"0.10": 0, "0.16": 0}, "superconducting_temperature_anisotropic_K": 0.0, "sommerfeld_coefficient_with_phonon_enhancement_mJ_per_K2_per_mol_of_formula_units": 6.4, "states_of_both_spins_at_fermi_level_per_eV_per_atom": 0.7, "plasma_energy_eV": 2.4, "root_mean_square_fermi_speed_1e6_m_per_s": 0.27, "coupling_weighted_logarithmic_mean_phonon_energy_meV": 18, "coupling_weighted_root_mean_square_phonon_energy_meV": 20, "lambda_times_mean_square_phonon_energy_meV2": 120, "phonon_energy_below_which_half_of_lambda_lies_meV": 19, "highest_phonon_energy_meV": 33}, "structure": {"cell": {"a": 3.615, "b": 13.735, "c": 5.441}, "sites": [["Sc", "4c", 0, 0.0537, 0.25], ["Sc", "4c", 0, 0.3474, 0.25], ["Se", "4c", 0, 0.697, 0.25]], "relaxed_in": "r²SCAN", "starting_structure": "a calculated one from the Alexandria database"}, "ground_state": {"method": "r²SCAN", "program": "dft", "energy_above_hull_meV_per_atom": 59, "magnetic_order": "none"}, "notes_on_the_results": {"notes": ["The density of states is averaged over much less than 0.1 eV, and a mean over that range differs from it.", "With an eighth of the points on the mesh for the Fermi surface, λ comes out within 1%. The density of states on the mesh for the Fermi surface is 3% below the converged one, so λ is probably about as much too low. The figure that is given for the states at the Fermi level is the converged one, and not the mesh's. The phonons' own mesh wasn't refined. The phonons were calculated directly at none of the wavevectors that would double the primitive cell, so an instability there could be missed.", "The remaining notes are on the crystal's structure and ground state.", "Another structure of this formula, one built by analogy with a form of Sc₂Te, in space group Pnma, lies 34 meV per atom below the crystal."]}, "run_times": {"this_property": ["r²SCAN single point, 2 runs (6 atoms): 9 s (80 k-points) and 37 s (756 k-points) on 4 vCPUs (Intel Xeon).", "r²SCAN relaxation (6 atoms, 320 k-points, 3 steps): 13 s on 4 vCPUs (Intel Xeon).", "r²SCAN DFPT electron–phonon coupling with its ground state, Boltzmann resistivity and Eliashberg equations (6 atoms, 405 k-points, 15-point q-mesh, 7,680-point fine k- and q-mesh): 14 min on 60 vCPUs (Intel Xeon).", "Together these used 14 vCPU-hours."]}}